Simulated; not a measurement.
{"formula": "Ti2Fe2Ir2ZnAl", "space_group": "P-4m2", "property": "electric field gradients and quadrupole couplings", "method": {"name": "r²SCAN", "program": "dft", "known_error": "These runs use the DFT code's usual PAW data, as the ground state did."}, "notes": ["The gradients are for atoms at rest. Vzz is the tensor's principal value of largest size. A coupling is the size of eQVzz/h, for the isotope's tabulated quadrupole moment Q (Stone, IAEA, INDC(NDS)-0833, 2021). A site's number counts its element's sites in the structure's order.", "Spin–orbit coupling is left out, which can move the gradients at and beside Ir. In our tests it moved some heavy elements' by next to nothing, and Bi's in Bi₂Se₃ by over half.", "The remaining notes are on the crystal's structure and ground state.", "r²SCAN puts the magnetic metals Cr, Fe and Co too low in energy beside many of their compounds, so one that has been made can seem unstable, most of all where that element is among its competing phases.", "r²SCAN can give a metal moments that are too large, or that the real one lacks, and can choose the wrong order."], "caution": "Some of these results are doubtful; see the notes after them.", "structure": {"cell": {"a": 4.256, "c": 5.922}, "sites": [["Ti", "1a", 0, 0, 0], ["Ti", "1c", 0.5, 0.5, 0.5], ["Fe", "2g", 0, 0.5, 0.2487], ["Ir", "2g", 0, 0.5, 0.7434], ["Zn", "1b", 0.5, 0.5, 0], ["Al", "1d", 0, 0, 0.5]], "relaxed_in": "r²SCAN", "starting_structure": "a calculated one from the Open Quantum Materials Database"}, "values": {"sites": {"Ti1": {"Vzz_1e21_V_per_m2": -0.5, "asymmetry": 0.38, "isotope": "49Ti", "quadrupole_coupling_size_MHz": 2.99, "highest_NQR_line_MHz": 0.632}, "Ti2": {"Vzz_1e21_V_per_m2": 1.22, "asymmetry": 0.33, "isotope": "49Ti", "quadrupole_coupling_size_MHz": 7.27, "highest_NQR_line_MHz": 1.54}, "Fe": {"Vzz_1e21_V_per_m2": -6.12, "asymmetry": 0.12}, "Ir": {"Vzz_1e21_V_per_m2": 2.88, "asymmetry": 0.58, "Vzz_axis": "at right angles to c", "isotope": "191Ir", "quadrupole_coupling_size_MHz": 56.9, "highest_NQR_line_MHz": 30.0}, "Zn": {"Vzz_1e21_V_per_m2": 0.65, "asymmetry": 0.5, "isotope": "67Zn", "quadrupole_coupling_size_MHz": 1.93, "highest_NQR_line_MHz": 0.555}, "Al": {"Vzz_1e21_V_per_m2": -0.34, "asymmetry": 0.57, "isotope": "27Al", "quadrupole_coupling_size_MHz": 1.19, "highest_NQR_line_MHz": 0.338}}}, "ground_state": {"method": "r²SCAN", "program": "dft", "energy_above_hull_meV_per_atom": 79, "magnetic_order": "ferrimagnetic"}, "notes_on_the_results": {"notes": ["By Löwdin's projections in the DFT code, Ir's d orbitals hold 8.12 electrons, and dxy + dx²−y² − (dxz + dyz)/2 − dz² is −0.03, with z along the axis of Vzz. These counts move charge from anions to cations, so they compare only between sites with like neighbours, and to about 0.03 electron. A positive imbalance makes Vzz more positive, but uneven p orbitals, which aren't counted, often outweigh it.", "The gradient at Ir is less sure than the known error says.", "At Ti1, Ti2, Fe, Zn and Al, a coarser mesh of k-points may change the gradient by up to a quarter, or by 0.04 × 10²¹ V/m² where it is small.", "The gradients are those of the magnetic state, whose order, uneven filling of the orbitals or slight distortion can give a site a gradient or an asymmetry that the structure's symmetry forbids. Where it makes a site's atoms differ, the largest is given. Vzz runs from +1.84 to +2.88 at Ir and from −6.12 to −0.60 at Fe. An NQR line leaves out the hyperfine field of that order, which would split it.", "The remaining notes are on the crystal's structure and ground state.", "In its magnetic order, a distortion shifts atoms by up to 0.07 Å, which is averaged out in the structure that is given."]}, "run_times": {"this_property": ["r²SCAN single point with electric field gradients (16 atoms, 864 k-points, spin-polarised): 4.4 min on 16 vCPUs (Intel Xeon).", "r²SCAN single point with electric field gradients on a coarser k-mesh as a check (16 atoms, 432 k-points, spin-polarised): 2.7 min on 16 vCPUs (Intel Xeon).", "r²SCAN single point (16 atoms, 432 k-points, spin-polarised): 2.5 min on 16 vCPUs (AMD EPYC).", "Together these used 2.5 vCPU-hours."]}}